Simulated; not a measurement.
{"material": "amorphous Al₀.₉Mg₀.₁O₁.₄₅ on Ge", "family": "amorphous insulators on silicon, germanium and other cubic channels", "design": {"channel": "Ge", "host": "Al", "guest": "Mg", "share": 0.1, "nitrogen": 0}, "what": "one periodic stack of amorphous Al₀.₉Mg₀.₁O₁.₄₅ and Ge(001), with two interfaces", "formula": "Al56Mg6Ge88O106", "method": "A stack is periodic, with two abrupt interfaces on Ge(001), and has no native oxide, interlayer, hydrogen or fixed charge. The insulator has just enough extra anions to take the electrons of the faces' cut bonds. The insulator was melted and quenched between the faces by the learned potential PET-MAD, with every mass set to 25 u, under restraints that keep the channel whole, its back bonds free of anions, the anions apart and the film unpolarised. Then r²SCAN relaxed it for up to about eight steps at one k-point, with the channel's inner planes held, and lined up the two sides by the potentials at their atoms. The insulator's edges are medians over 6 cells of the glass alone, which PET-MAD quenched and r²SCAN relaxed. They are from PBE0 with 1/ε∞ of exact exchange, in one snapshot of PET-MAD's zero-point and 300 K vibrations. The channel's edges are HSE06's at r²SCAN's lattice, with the valence edge raised as spin–orbit coupling raises r²SCAN's. The code is our DFT code, but for the channel's lattice and spin–orbit shift and the glass's ε∞, which are VASP's.", "check_against_measurements": {"summary": "This method failed its check, against internal photoemission from one group on 12 channels and photoemission from seven groups on silicon. Between channels, a change in the insulator's conduction edge over the channel's valence edge was 0.68 eV off (root mean square), where 0.5 was allowed and predicting no change gives 0.70. A change of insulator was 0.69 eV off for electrons, against 0.64, and 0.87 for holes, against 0.92. Without silica, both were about twice as far off as predicting no change. Against internal photoemission, the conduction edges of insulators other than silica lay 0.5 eV too low on silicon, on average, and 0.5 eV too high on germanium. Barriers for holes were 0.7 eV too high on average, and Al₂O₃'s and HfO₂'s on silicon 0.9 to 2.3 eV too high. Nine of the alloy channels weren't compared, SiGe among them. The channel's gap, which the barrier for electrons subtracts, is unchecked, as are the density, the permittivity and the bonds.", "properties": {}}, "caveats": ["The potential feels no long-range field, and it sets where the ions near the interface end up, and so the interface's dipole. Melting eight pairs again in r²SCAN moved their mean barriers by up to 0.7 eV, and the standard errors leave that out.", "A stack has a gap if r²SCAN gives it over 0.3 eV at its one k-point. The others are averaged in, and the mean is unsound if they are the majority.", "By our own rule, a cell is partly crystallised if its cations' strongest Bragg peak is over half a perfect crystal's. Glassy ones have 0.15 to 0.4 of it, and some lie between.", "The hybrid's gaps of these glasses can miss those of real films by about 2 eV either way. Silica's is 9.9 eV against a measured 8.9 (Afanas'ev and Stesmans, 2000)."], "against_photoemission": "This very pair wasn't compared. In the check's Al₂O₃ on Ge, the insulator's conduction edge over the channel's valence edge is 0.58 eV above one group's measured value, and the barrier for holes is 0.48 eV above what follows from that group's gap of the insulator. This design may miss by another amount.", "this_stack": {"electron_barrier_ev": 3.756, "hole_barrier_ev": 2.711, "r2scan_gap_at_one_k_point_ev": 0.449}, "mean_of_all_stacks": {"electron_barrier_ev": 2.926, "hole_barrier_ev": 3.541, "percent_with_a_gap": 90.0}, "partly_crystallised": false, "strongest_bragg_peak_of_the_cations": 0.315, "mean_atom_of_the_channel_faces": {"bonds_to_insulator_anions": 2.062, "bonds_to_insulator_cations": 0.0, "bonds_along_the_face": 0.0, "share_with_under_four_bonds": 0.062}, "largest_force_left_ev_angstrom": 0.108, "quench_ps": 13.8, "structure_from_learned_potential": {"lattice_angstrom": [[11.361, 0.0, 0.0], [0.0, 11.361, 0.0], [0.0, 0.0, 31.633]], "sites_fractional": [["Ge", 0.9994, 0.9681, 0.4416], ["Ge", 0.2392, 0.2061, 0.442], ["Ge", 0.0737, 0.4892, 0.452], ["Ge", 0.2639, 0.7409, 0.4585], ["Ge", 0.5194, 0.9937, 0.4491], ["Ge", 0.719, 0.2116, 0.4509], ["Ge", 0.5047, 0.5293, 0.4471], ["Ge", 0.7498, 0.7214, 0.4514], ["Ge", 0.1408, 0.3546, 0.3971], ["Ge", 0.3864, 0.1054, 0.4017], ["Ge", 0.1388, 0.8499, 0.4027], ["Ge", 0.3679, 0.6333, 0.4009], ["Ge", 0.6161, 0.3675, 0.4091], ["Ge", 0.8731, 0.1161, 0.4055], ["Ge", 0.6367, 0.8606, 0.4051], ["Ge", 0.8945, 0.604, 0.4113], ["Ge", 0.9921, 0.2455, 0.3589], ["Ge", 0.249, 0.9917, 0.3591], ["Ge", 0.9965, 0.7402, 0.3606], ["Ge", 0.2527, 0.4989, 0.3571], ["Ge", 0.4981, 0.2481, 0.3601], ["Ge", 0.7488, 0.9957, 0.3597], ["Ge", 0.5022, 0.7511, 0.359], ["Ge", 0.7524, 0.4914, 0.364], ["Ge", 0.125, 0.125, 0.3143], ["Ge", 0.375, 0.375, 0.3143], ["Ge", 0.125, 0.625, 0.3143], ["Ge", 0.375, 0.875, 0.3143], ["Ge", 0.625, 0.125, 0.3143], ["Ge", 0.875, 0.375, 0.3143], ["Ge", 0.625, 0.625, 0.3143], ["Ge", 0.875, 0.875, 0.3143], ["Ge", 0.0, 0.0, 0.2694], ["Ge", 0.25, 0.25, 0.2694], ["Ge", 0.0, 0.5, 0.2694], ["Ge", 0.25, 0.75, 0.2694], ["Ge", 0.5, 0.0, 0.2694], ["Ge", 0.75, 0.25, 0.2694], ["Ge", 0.5, 0.5, 0.2694], ["Ge", 0.75, 0.75, 0.2694], ["Ge", 0.125, 0.375, 0.2245], ["Ge", 0.375, 0.125, 0.2245], ["Ge", 0.125, 0.875, 0.2245], ["Ge", 0.375, 0.625, 0.2245], ["Ge", 0.625, 0.375, 0.2245], ["Ge", 0.875, 0.125, 0.2245], ["Ge", 0.625, 0.875, 0.2245], ["Ge", 0.875, 0.625, 0.2245], ["Ge", 0.0, 0.25, 0.1796], ["Ge", 0.25, 0.0, 0.1796], ["Ge", 0.0, 0.75, 0.1796], ["Ge", 0.25, 0.5, 0.1796], ["Ge", 0.5, 0.25, 0.1796], ["Ge", 0.75, 0.0, 0.1796], ["Ge", 0.5, 0.75, 0.1796], ["Ge", 0.75, 0.5, 0.1796], ["Ge", 0.125, 0.125, 0.1347], ["Ge", 0.375, 0.375, 0.1347], ["Ge", 0.125, 0.625, 0.1347], ["Ge", 0.375, 0.875, 0.1347], ["Ge", 0.625, 0.125, 0.1347], ["Ge", 0.875, 0.375, 0.1347], ["Ge", 0.625, 0.625, 0.1347], ["Ge", 0.875, 0.875, 0.1347], ["Ge", 0.9924, 0.0076, 0.087], ["Ge", 0.2519, 0.254, 0.088], ["Ge", 0.999, 0.5021, 0.0869], ["Ge", 0.2438, 0.7621, 0.0902], ["Ge", 0.4951, 0.0049, 0.0871], ["Ge", 0.7529, 0.2515, 0.0892], ["Ge", 0.4939, 0.5074, 0.0904], ["Ge", 0.7512, 0.755, 0.09], ["Ge", 0.1433, 0.392, 0.0417], ["Ge", 0.3743, 0.1367, 0.0395], ["Ge", 0.1281, 0.8925, 0.0436], ["Ge", 0.3777, 0.647, 0.047], ["Ge", 0.6289, 0.3867, 0.0499], ["Ge", 0.8777, 0.1421, 0.0381], ["Ge", 0.6419, 0.8937, 0.0451], ["Ge", 0.873, 0.6348, 0.0434], ["Ge", 0.0304, 0.2577, 0.9978], ["Ge", 0.2252, 0.0346, 0.9939], ["Ge", 0.0176, 0.7489, 0.003], ["Ge", 0.2472, 0.5534, 0.9951], ["Ge", 0.5152, 0.2697, 0.0019], ["Ge", 0.7178, 0.0506, 0.9929], ["Ge", 0.5277, 0.7516, 0.005], ["Ge", 0.7295, 0.5186, 0.0003], ["O", 0.2574, 0.5262, 0.7717], ["O", 0.0301, 0.7652, 0.5493], ["O", 0.1866, 0.4821, 0.6249], ["Al", 0.4846, 0.2201, 0.5657], ["O", 0.7823, 0.6731, 0.5917], ["O", 0.5049, 0.9205, 0.8216], ["O", 0.2568, 0.9752, 0.9451], ["O", 0.1843, 0.23, 0.6315], ["Al", 0.8096, 0.344, 0.779], ["Al", 0.2953, 0.5505, 0.5233], ["O", 0.6309, 0.6146, 0.4556], ["Al", 0.9565, 0.775, 0.8176], ["Mg", 0.8769, 0.8914, 0.7328], ["O", 0.6122, 0.1621, 0.9797], ["O", 0.3896, 0.7844, 0.7778], ["Al", 0.3509, 0.8603, 0.6356], ["O", 0.8136, 0.496, 0.7913], ["O", 0.0547, 0.315, 0.5693], ["Al", 0.3306, 0.9638, 0.8987], ["Al", 0.1207, 0.8666, 0.7576], ["O", 0.956, 0.8025, 0.9569], ["Al", 0.797, 0.5006, 0.5857], ["O", 0.9042, 0.3209, 0.7361], ["O", 0.6684, 0.2815, 0.7681], ["Al", 0.674, 0.5818, 0.8029], ["O", 0.268, 0.1678, 0.7059], ["Al", 0.7508, 0.7928, 0.6427], ["Al", 0.5471, 0.5139, 0.5455], ["O", 0.2029, 0.6393, 0.6969], ["Al", 0.1475, 0.7792, 0.6798], ["O", 0.4002, 0.8592, 0.5813], ["Al", 0.7073, 0.5234, 0.6748], ["O", 0.3618, 0.8188, 0.8826], ["Al", 0.3388, 0.4181, 0.61], ["O", 0.3476, 0.6256, 0.8509], ["Al", 0.5674, 0.698, 0.7136], ["O", 0.9604, 0.376, 0.651], ["O", 0.6684, 0.8768, 0.6025], ["O", 0.6626, 0.6732, 0.6681], ["O", 0.757, 0.6122, 0.8526], ["O", 0.0171, 0.1469, 0.6884], ["O", 0.8266, 0.3355, 0.574], ["O", 0.2503, 0.8494, 0.7145], ["Al", 0.3814, 0.2006, 0.7431], ["O", 0.4906, 0.837, 0.9613], ["Al", 0.4921, 0.9196, 0.7643], ["O", 0.0498, 0.387, 0.4938], ["Al", 0.8977, 0.5447, 0.8542], ["O", 0.188, 0.8113, 0.6248], ["O", 0.9211, 0.8063, 0.8707], ["O", 0.1173, 0.3992, 0.8148], ["O", 0.1193, 0.1414, 0.9782], ["O", 0.1185, 0.6353, 0.9862], ["O", 0.6753, 0.6383, 0.7511], ["O", 0.1451, 0.7183, 0.9022], ["Al", 0.6382, 0.6727, 0.8792], ["O", 0.4695, 0.3757, 0.9643], ["O", 0.4174, 0.7246, 0.6428], ["Al", 0.434, 0.693, 0.5887], ["O", 0.4822, 0.0172, 0.8998], ["O", 0.7006, 0.484, 0.5419], ["O", 0.9286, 0.396, 0.8715], ["Mg", 0.4165, 0.1491, 0.6537], ["Al", 0.1798, 0.3199, 0.5245], ["Al", 0.9363, 0.0592, 0.8079], ["Mg", 0.9257, 0.3173, 0.5267], ["O", 0.3372, 0.9944, 0.661], ["O", 0.5304, 0.8466, 0.7148], ["O", 0.412, 0.2781, 0.6096], ["O", 0.2248, 0.9219, 0.5347], ["Al", 0.5222, 0.3245, 0.8049], ["Al", 0.4666, 0.0566, 0.8444], ["O", 0.2841, 0.6783, 0.5545], ["O", 0.538, 0.1762, 0.8227], ["O", 0.0055, 0.6238, 0.8267], ["Al", 0.1285, 0.0376, 0.5208], ["O", 0.8221, 0.0786, 0.6161], ["O", 0.0314, 0.8396, 0.7104], ["O", 0.8746, 0.2453, 0.8133], ["O", 0.8091, 0.0252, 0.8378], ["Al", 0.2176, 0.4946, 0.6797], ["Al", 0.9977, 0.7268, 0.9103], ["O", 0.2766, 0.3102, 0.4797], ["O", 0.0409, 0.0399, 0.5782], ["O", 0.2789, 0.2267, 0.7885], ["O", 0.5553, 0.6754, 0.8307], ["Al", 0.141, 0.2336, 0.6837], ["O", 0.0656, 0.1459, 0.8285], ["Al", 0.1114, 0.1755, 0.5898], ["Al", 0.282, 0.006, 0.7153], ["Al", 0.6268, 0.9662, 0.6985], ["Al", 0.8902, 0.1739, 0.7154], ["O", 0.6563, 0.8147, 0.8953], ["O", 0.9327, 0.5841, 0.9099], ["O", 0.2631, 0.4235, 0.5519], ["Mg", 0.8195, 0.2728, 0.6323], ["O", 0.6064, 0.43, 0.7023], ["O", 0.5647, 0.6852, 0.5553], ["O", 0.8691, 0.7476, 0.7722], ["Al", 0.8567, 0.6061, 0.7495], ["O", 0.1856, 0.1697, 0.5402], ["O", 0.7581, 0.889, 0.6869], ["O", 0.5427, 0.5571, 0.8986], ["Al", 0.973, 0.4326, 0.7053], ["O", 0.9136, 0.8225, 0.626], ["Al", 0.91, 0.9665, 0.5961], ["Mg", 0.7998, 0.919, 0.8849], ["O", 0.4958, 0.2159, 0.7041], ["O", 0.0063, 0.5441, 0.7459], ["Al", 0.4272, 0.7735, 0.8313], ["Al", 0.2736, 0.3848, 0.799], ["O", 0.1591, 0.7238, 0.7774], ["O", 0.9009, 0.8382, 0.4537], ["O", 0.4273, 0.3568, 0.7585], ["O", 0.9574, 0.5463, 0.5889], ["Al", 0.2072, 0.1009, 0.8084], ["O", 0.1305, 0.3835, 0.7035], ["Al", 0.9109, 0.4372, 0.9268], ["Al", 0.0477, 0.4271, 0.6093], ["O", 0.7769, 0.2659, 0.4989], ["Al", 0.4655, 0.5252, 0.8478], ["O", 0.419, 0.0948, 0.5486], ["Al", 0.6914, 0.3108, 0.5462], ["Al", 0.2987, 0.6785, 0.7476], ["Al", 0.578, 0.9169, 0.9256], ["O", 0.5873, 0.4602, 0.818], ["O", 0.7157, 0.9835, 0.9422], ["O", 0.0019, 0.9718, 0.4988], ["O", 0.6209, 0.1008, 0.4698], ["O", 0.5793, 0.046, 0.6534], ["O", 0.636, 0.1752, 0.5773], ["Al", 0.9136, 0.8413, 0.5114], ["O", 0.5392, 0.3441, 0.5374], ["O", 0.0088, 0.9119, 0.798], ["O", 0.7751, 0.4492, 0.9543], ["Al", 0.3832, 0.954, 0.5381], ["O", 0.4424, 0.6081, 0.7262], ["O", 0.3378, 0.5851, 0.9449], ["O", 0.7572, 0.2125, 0.6875], ["Al", 0.6715, 0.044, 0.6092], ["O", 0.6278, 0.009, 0.7521], ["O", 0.3056, 0.0479, 0.8503], ["O", 0.3921, 0.3892, 0.8374], ["O", 0.4, 0.0409, 0.7515], ["O", 0.4415, 0.5355, 0.4999], ["Al", 0.4859, 0.5202, 0.9478], ["O", 0.8715, 0.0661, 0.7552], ["O", 0.844, 0.537, 0.6992], ["O", 0.7765, 0.7401, 0.5069], ["Al", 0.1083, 0.5687, 0.7871], ["Al", 0.0084, 0.2986, 0.8343], ["O", 0.7256, 0.4447, 0.6298], ["O", 0.9966, 0.3355, 0.9524], ["Al", 0.287, 0.6839, 0.8976], ["Mg", 0.701, 0.105, 0.7953], ["O", 0.1458, 0.0939, 0.4633], ["O", 0.3595, 0.4375, 0.6714], ["O", 0.4394, 0.5276, 0.5874], ["Al", 0.9378, 0.7034, 0.5899], ["O", 0.4496, 0.9151, 0.489], ["Al", 0.4556, 0.4561, 0.7142], ["O", 0.5901, 0.6063, 0.9814], ["O", 0.8325, 0.8995, 0.5528], ["Al", 0.6339, 0.2738, 0.712], ["Al", 0.6979, 0.7736, 0.5582], ["O", 0.182, 0.0103, 0.7636], ["Al", 0.185, 0.7955, 0.567], ["O", 0.1908, 0.5804, 0.4772]]}, "structure_after_r2scan": {"lattice_angstrom": [[11.361, 0.0, 0.0], [0.0, 11.361, 0.0], [0.0, 0.0, 31.633]], "sites_fractional": [["Ge", 0.9932, 0.9703, 0.4432], ["Ge", 0.2303, 0.2061, 0.4446], ["Ge", 0.0692, 0.4908, 0.4536], ["Ge", 0.2568, 0.7433, 0.4614], ["Ge", 0.5132, 0.9961, 0.4507], ["Ge", 0.7139, 0.2133, 0.4521], ["Ge", 0.5003, 0.5332, 0.4483], ["Ge", 0.7486, 0.724, 0.4525], ["Ge", 0.1373, 0.358, 0.3978], ["Ge", 0.3801, 0.1089, 0.4026], ["Ge", 0.1344, 0.8507, 0.4038], ["Ge", 0.3629, 0.6371, 0.4018], ["Ge", 0.6124, 0.3692, 0.4094], ["Ge", 0.8696, 0.1185, 0.4063], ["Ge", 0.632, 0.8634, 0.4057], ["Ge", 0.8917, 0.6057, 0.4107], ["Ge", 0.9915, 0.2456, 0.3596], ["Ge", 0.2461, 0.9907, 0.3598], ["Ge", 0.996, 0.7413, 0.3606], ["Ge", 0.2529, 0.4994, 0.358], ["Ge", 0.4966, 0.2477, 0.3604], ["Ge", 0.7476, 0.9957, 0.3602], ["Ge", 0.5006, 0.7504, 0.3595], ["Ge", 0.7506, 0.4917, 0.3643], ["Ge", 0.125, 0.125, 0.3143], ["Ge", 0.375, 0.375, 0.3143], ["Ge", 0.125, 0.625, 0.3143], ["Ge", 0.375, 0.875, 0.3143], ["Ge", 0.625, 0.125, 0.3143], ["Ge", 0.875, 0.375, 0.3143], ["Ge", 0.625, 0.625, 0.3143], ["Ge", 0.875, 0.875, 0.3143], ["Ge", 0.0, 0.0, 0.2694], ["Ge", 0.25, 0.25, 0.2694], ["Ge", 0.0, 0.5, 0.2694], ["Ge", 0.25, 0.75, 0.2694], ["Ge", 0.5, 0.0, 0.2694], ["Ge", 0.75, 0.25, 0.2694], ["Ge", 0.5, 0.5, 0.2694], ["Ge", 0.75, 0.75, 0.2694], ["Ge", 0.125, 0.375, 0.2245], ["Ge", 0.375, 0.125, 0.2245], ["Ge", 0.125, 0.875, 0.2245], ["Ge", 0.375, 0.625, 0.2245], ["Ge", 0.625, 0.375, 0.2245], ["Ge", 0.875, 0.125, 0.2245], ["Ge", 0.625, 0.875, 0.2245], ["Ge", 0.875, 0.625, 0.2245], ["Ge", 0.0, 0.25, 0.1796], ["Ge", 0.25, 0.0, 0.1796], ["Ge", 0.0, 0.75, 0.1796], ["Ge", 0.25, 0.5, 0.1796], ["Ge", 0.5, 0.25, 0.1796], ["Ge", 0.75, 0.0, 0.1796], ["Ge", 0.5, 0.75, 0.1796], ["Ge", 0.75, 0.5, 0.1796], ["Ge", 0.125, 0.125, 0.1347], ["Ge", 0.375, 0.375, 0.1347], ["Ge", 0.125, 0.625, 0.1347], ["Ge", 0.375, 0.875, 0.1347], ["Ge", 0.625, 0.125, 0.1347], ["Ge", 0.875, 0.375, 0.1347], ["Ge", 0.625, 0.625, 0.1347], ["Ge", 0.875, 0.875, 0.1347], ["Ge", 0.9912, 0.0072, 0.0876], ["Ge", 0.2505, 0.2536, 0.0889], ["Ge", 0.9982, 0.5014, 0.0879], ["Ge", 0.2424, 0.7616, 0.0907], ["Ge", 0.4942, 0.0041, 0.0878], ["Ge", 0.7516, 0.2513, 0.09], ["Ge", 0.4933, 0.5071, 0.0916], ["Ge", 0.7505, 0.7545, 0.0908], ["Ge", 0.1395, 0.3892, 0.0427], ["Ge", 0.3701, 0.1332, 0.0404], ["Ge", 0.1229, 0.8882, 0.044], ["Ge", 0.3754, 0.6437, 0.0482], ["Ge", 0.6252, 0.3842, 0.0512], ["Ge", 0.8733, 0.14, 0.0387], ["Ge", 0.6386, 0.8904, 0.046], ["Ge", 0.8685, 0.6306, 0.0443], ["Ge", 0.0247, 0.2568, 0.9996], ["Ge", 0.2182, 0.0326, 0.9958], ["Ge", 0.0103, 0.7449, 0.0041], ["Ge", 0.2412, 0.5525, 0.9979], ["Ge", 0.5102, 0.2666, 0.0045], ["Ge", 0.7116, 0.0471, 0.9944], ["Ge", 0.5228, 0.749, 0.0068], ["Ge", 0.7227, 0.5152, 0.0015], ["O", 0.2449, 0.5269, 0.7734], ["O", 0.0186, 0.7665, 0.5504], ["O", 0.1739, 0.4833, 0.6259], ["Al", 0.471, 0.2231, 0.5659], ["O", 0.7695, 0.675, 0.5935], ["O", 0.4919, 0.9198, 0.8234], ["O", 0.2484, 0.9722, 0.9472], ["O", 0.1731, 0.2292, 0.6327], ["Al", 0.7972, 0.3422, 0.7807], ["Al", 0.2897, 0.5518, 0.5259], ["O", 0.6243, 0.6222, 0.4546], ["Al", 0.9459, 0.7734, 0.8187], ["Mg", 0.864, 0.8906, 0.7345], ["O", 0.6074, 0.1595, 0.9824], ["O", 0.3758, 0.7836, 0.7798], ["Al", 0.3391, 0.8631, 0.6369], ["O", 0.8022, 0.4938, 0.7942], ["O", 0.0423, 0.3186, 0.5709], ["Al", 0.3188, 0.9616, 0.9], ["Al", 0.1075, 0.8666, 0.759], ["O", 0.9443, 0.7956, 0.9586], ["Al", 0.7834, 0.503, 0.5876], ["O", 0.8923, 0.3198, 0.738], ["O", 0.655, 0.2819, 0.7699], ["Al", 0.661, 0.5795, 0.8051], ["O", 0.2535, 0.168, 0.7079], ["Al", 0.7372, 0.7932, 0.6445], ["Al", 0.5378, 0.5174, 0.5468], ["O", 0.1889, 0.6397, 0.6979], ["Al", 0.1348, 0.7803, 0.681], ["O", 0.3886, 0.8658, 0.5824], ["Al", 0.6935, 0.5235, 0.6766], ["O", 0.3499, 0.8163, 0.8847], ["Al", 0.3268, 0.4208, 0.6111], ["O", 0.3336, 0.6229, 0.8533], ["Al", 0.5559, 0.6977, 0.7163], ["O", 0.9466, 0.38, 0.6524], ["O", 0.6566, 0.8785, 0.6043], ["O", 0.6508, 0.6739, 0.6704], ["O", 0.7436, 0.6096, 0.8548], ["O", 0.0023, 0.149, 0.6883], ["O", 0.8134, 0.3365, 0.576], ["O", 0.2386, 0.8485, 0.7158], ["Al", 0.3675, 0.2006, 0.7446], ["O", 0.4826, 0.8347, 0.9637], ["Al", 0.4796, 0.9196, 0.7661], ["O", 0.0393, 0.3899, 0.495], ["Al", 0.8839, 0.5406, 0.8546], ["O", 0.1761, 0.8134, 0.6259], ["O", 0.911, 0.8045, 0.8722], ["O", 0.1053, 0.3975, 0.816], ["O", 0.1134, 0.1399, 0.9807], ["O", 0.1087, 0.6265, 0.9901], ["O", 0.6624, 0.6366, 0.7537], ["O", 0.1345, 0.7162, 0.9072], ["Al", 0.6252, 0.6706, 0.8809], ["O", 0.4621, 0.3739, 0.9677], ["O", 0.406, 0.7276, 0.6429], ["Al", 0.4235, 0.6989, 0.589], ["O", 0.4702, 0.0151, 0.9017], ["O", 0.6903, 0.4869, 0.5429], ["O", 0.9175, 0.3923, 0.8727], ["Mg", 0.4043, 0.1513, 0.6551], ["Al", 0.1666, 0.3225, 0.5269], ["Al", 0.9234, 0.0589, 0.8092], ["Mg", 0.9134, 0.3234, 0.5286], ["O", 0.3246, 0.9962, 0.6626], ["O", 0.5186, 0.8462, 0.717], ["O", 0.3995, 0.2806, 0.61], ["O", 0.2131, 0.923, 0.5352], ["Al", 0.5084, 0.3238, 0.8066], ["Al", 0.4541, 0.056, 0.8461], ["O", 0.2738, 0.6831, 0.5548], ["O", 0.5256, 0.1764, 0.8252], ["O", 0.9938, 0.6221, 0.8288], ["Al", 0.1148, 0.0389, 0.5235], ["O", 0.8087, 0.0803, 0.6175], ["O", 0.0189, 0.8403, 0.7118], ["O", 0.8619, 0.2427, 0.8148], ["O", 0.7966, 0.0233, 0.839], ["Al", 0.2045, 0.4951, 0.6809], ["Al", 0.9857, 0.7225, 0.9111], ["O", 0.2642, 0.3102, 0.4822], ["O", 0.0283, 0.0403, 0.5795], ["O", 0.2673, 0.2254, 0.7905], ["O", 0.541, 0.6731, 0.833], ["Al", 0.1281, 0.233, 0.6848], ["O", 0.0535, 0.1441, 0.8299], ["Al", 0.0969, 0.1771, 0.5915], ["Al", 0.2695, 0.0057, 0.7168], ["Al", 0.6143, 0.9665, 0.7004], ["Al", 0.8775, 0.1735, 0.7166], ["O", 0.6443, 0.8125, 0.8971], ["O", 0.921, 0.5806, 0.911], ["O", 0.2518, 0.4254, 0.5533], ["Mg", 0.8063, 0.2747, 0.6344], ["O", 0.5929, 0.43, 0.7042], ["O", 0.5543, 0.6893, 0.556], ["O", 0.8567, 0.7457, 0.774], ["Al", 0.8437, 0.6044, 0.7516], ["O", 0.1698, 0.1721, 0.5415], ["O", 0.7455, 0.8897, 0.6885], ["O", 0.5302, 0.5551, 0.9008], ["Al", 0.9603, 0.4323, 0.7072], ["O", 0.9015, 0.8241, 0.6273], ["Al", 0.897, 0.9679, 0.5982], ["Mg", 0.7881, 0.9162, 0.8856], ["O", 0.482, 0.2171, 0.7059], ["O", 0.9928, 0.5426, 0.7479], ["Al", 0.414, 0.7724, 0.833], ["Al", 0.2614, 0.3843, 0.8001], ["O", 0.1447, 0.7241, 0.779], ["O", 0.8929, 0.8399, 0.4549], ["O", 0.4125, 0.358, 0.7603], ["O", 0.9443, 0.5484, 0.5899], ["Al", 0.195, 0.0995, 0.8097], ["O", 0.1181, 0.3833, 0.7046], ["Al", 0.9017, 0.4337, 0.9275], ["Al", 0.0342, 0.4304, 0.611], ["O", 0.7669, 0.2686, 0.5004], ["Al", 0.4519, 0.5236, 0.8496], ["O", 0.4049, 0.1013, 0.5457], ["Al", 0.6791, 0.3113, 0.548], ["Al", 0.285, 0.68, 0.7487], ["Al", 0.567, 0.9152, 0.9271], ["O", 0.5742, 0.4585, 0.8202], ["O", 0.7058, 0.9805, 0.9438], ["O", 0.9897, 0.9748, 0.5002], ["O", 0.6159, 0.1023, 0.4701], ["O", 0.5669, 0.0466, 0.6554], ["O", 0.6213, 0.1754, 0.5783], ["Al", 0.9041, 0.843, 0.5132], ["O", 0.5283, 0.3472, 0.5383], ["O", 0.9959, 0.9116, 0.7996], ["O", 0.7662, 0.4441, 0.9559], ["Al", 0.3713, 0.9581, 0.5387], ["O", 0.4293, 0.6088, 0.7275], ["O", 0.3281, 0.5817, 0.9478], ["O", 0.7439, 0.2135, 0.6892], ["Al", 0.6585, 0.0457, 0.6112], ["O", 0.6152, 0.0093, 0.754], ["O", 0.2927, 0.0462, 0.8522], ["O", 0.3784, 0.388, 0.8392], ["O", 0.3874, 0.0407, 0.7529], ["O", 0.4343, 0.5388, 0.5004], ["Al", 0.477, 0.5173, 0.9501], ["O", 0.8599, 0.066, 0.7565], ["O", 0.8293, 0.5345, 0.7016], ["O", 0.7698, 0.7403, 0.5082], ["Al", 0.0959, 0.5678, 0.7885], ["Al", 0.997, 0.2965, 0.835], ["O", 0.7091, 0.4472, 0.6309], ["O", 0.9896, 0.3367, 0.9549], ["Al", 0.275, 0.6817, 0.8997], ["Mg", 0.6885, 0.1047, 0.7972], ["O", 0.1352, 0.0933, 0.4641], ["O", 0.3471, 0.4391, 0.6723], ["O", 0.4248, 0.5321, 0.5867], ["Al", 0.9249, 0.7057, 0.591], ["O", 0.4427, 0.9175, 0.4902], ["Al", 0.4421, 0.4566, 0.7156], ["O", 0.5838, 0.603, 0.9836], ["O", 0.8211, 0.9003, 0.5542], ["Al", 0.6204, 0.2741, 0.7138], ["Al", 0.6873, 0.7769, 0.5599], ["O", 0.1698, 0.0091, 0.7651], ["Al", 0.1733, 0.7981, 0.5683], ["O", 0.1843, 0.5808, 0.4786]]}, "definitions": "The barrier for holes is the channel's valence edge less the insulator's, and that for electrons is the insulator's conduction edge less the channel's. By our own rule, the glass's valence edge passes over one filled level for every 20 anions, which in oxides usually puts it 0.2 to 0.7 eV under the highest, and with nitrogen can put it further. Its conduction edge passes over up to as many empty levels that are spread over fewer than ten atoms.", "run_times": ["r²SCAN and HSE06 on the channel's crystal in our DFT code (8 atoms): 44 s on 16 vCPUs (Intel Xeon).", "melt, quench and vibrations of the glass with PET-MAD, 6 runs (125 atoms): 3,907 to 4,171 s each on 4 vCPUs (AMD EPYC).", "r²SCAN relaxation of the glass in our DFT code, 6 runs (125 atoms): 93 to 195 s each on 16 vCPUs (AMD EPYC).", "levels of the glass in our DFT code, once with HSE06 and twice with dielectric-dependent PBE0, 6 runs (125 atoms): 194 to 330 s each on 16 vCPUs (AMD EPYC).", "melt and quench of the insulator on the channel with PET-MAD, 10 runs (256 atoms): 741 to 1,658 s each on 16 vCPUs (AMD EPYC, Intel Xeon).", "r²SCAN relaxation of the stack in our DFT code, 10 runs (256 atoms): 198 to 446 s each on 16 vCPUs (AMD EPYC, Intel Xeon)."]}